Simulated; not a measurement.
{"formula": "Ca2Si2O5(OH)2·H2O", "space_group": "Fdd2", "property": "spin–orbit splittings at the band edges", "method": {"name": "r²SCAN with spin–orbit coupling", "program": "dft", "known_error": "In our tests on 11 semiconductors with no atom heavier than tellurium, r²SCAN's split-off energies were typically 5% under the measured ones (in Carrier and Wei, arXiv:cond-mat/0403409), while its gaps are usually too narrow, and its spin splittings have had only one test against measurement (Sakano et al., arXiv:1205.3005)."}, "notes": ["The bands, and so the gap, were made self-consistent with spin–orbit coupling, with no atom moved.", "The remaining notes are on the crystal's structure and ground state.", "The gap in r²SCAN is typically 20 to 30% too narrow, by our tests."], "values": {"r²SCAN_gap_without_the_coupling_eV": 5.97, "r²SCAN_gap_with_the_coupling_eV": 5.97, "valence_top_at": "Γ", "conduction_bottom_at": "Γ", "valence_spin_splitting_meV": 0, "valence_spin_splitting_coefficient_α_eV_Å": "under 0.05", "conduction_spin_splitting_meV": 0, "conduction_spin_splitting_coefficient_α_eV_Å": "under 0.05"}, "structure": {"cell": {"a": 11.066, "b": 19.787, "c": 5.991}, "sites": [["Ca", "16b", 0.0895, 0.1743, 0], ["H", "16b", -0.0021, 0.1826, 0.4824], ["H", "16b", 0.047, 0.0294, 0.075], ["Si", "16b", 0.09, 0.0662, 0.4975], ["O", "8a", 0, 0, 0.4988], ["O", "8a", 0, 0, 0.9733], ["O", "16b", 0.0331, 0.124, 0.653], ["O", "16b", 0.0334, 0.2859, 0.8621], ["O", "16b", 0.1217, 0.0877, 0.2476]], "relaxed_in": "r²SCAN", "starting_structure": "a measured one from the Crystallography Open Database"}, "ground_state": {"method": "r²SCAN", "program": "dft", "energy_above_hull_meV_per_atom": 0, "magnetic_order": "none"}, "notes_on_the_results": {"notes": ["Without the coupling, neither edge is a threefold level that lies clear of the other bands, so no split-off energy is given.", "Spins at the valence edge: the band's two branches lie within 1 meV of each other. Near Γ they have no splitting that is linear in k, or one with a coefficient under 0.05 eV Å.", "Spins at the conduction edge: the band's two branches lie within 1 meV of each other. Near Γ they have no splitting that is linear in k, or one with a coefficient under 0.05 eV Å."]}, "run_times": {"this_property": ["r²SCAN+SOC single point with band energies (32 atoms, 32 k-points, with a search for the band edges over many further k-points): 86 s on 16 vCPUs (AMD EPYC)."]}}